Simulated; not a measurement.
{"molecule": "InH(OEt)", "what": "The cross section and rate for the ionisation of ethoxohydridoindium by electrons, with its polarisability, in the gas", "formula": "C2H6InO", "ligands": {"OEt": "ethoxo"}, "about": "Each species is calculated as one molecule in vacuum, in its lowest form found. Molecules are chosen to fill series, and some have never been made.", "series": ["The ions of MH(OEt), in the gas", "The ions of In(OEt)X, in the gas", "The ions of InHX, in the gas", "The ions of InHₙ(OEt), in the gas", "The ions of InH₂₋ₙ(OEt)ₙ, in the gas"], "method": {"structure": "The lowest form found of the neutral, a doublet, from starts that the learned potential OrbMol-v2 proposed. It was relaxed in ωB97X-D3(BJ), in PySCF.", "cross_section": "The binary-encounter-Bethe (BEB) model of Kim and Rudd (Phys. Rev. A 50, 3954), a formula with no fitted constant, on the binding and kinetic energies of Hartree–Fock orbitals from PySCF 2.15.1. Those are in def2-TZVP. The level with the largest share (99%) of the orbital that ωB97X-D3(BJ)'s ion lacks is moved to ωB97M-V's vertical ionisation energy, as is any that lies above that, and the others keep Hartree–Fock's energies, which are often too deep. The rates depend strongly on those levels, so they're rougher than the peak. It's the total over all the ions that a collision gives, but leaves out excitation followed by autoionisation. Orbitals of like energies are listed together. Atoms beyond Ne have that basis uncontracted, and SBKJC core potentials, after Huo and Kim (Chem. Phys. Lett. 319, 576). Ionisation from those cores is left out.", "on_G₀W₀'s_levels": "The same sum, on ωB97X-D3(BJ)'s orbitals in that basis, with their binding energies from PySCF's G₀W₀ (density-fitted, by analytic continuation), and with no level moved. Each estimates a band of the photoelectron spectrum, without spin–orbit coupling, though beyond about 20 eV a real band often breaks up into satellites. Levels that DFT puts deeper than 40 eV only keep DFT's energies, and are marked so. A level's make-up is Löwdin's, in the free atoms' orbitals. Each spin has levels of its own, which only roughly stand for the ion's multiplets.", "dipole_and_polarisability": "ωB97M-V without its VV10 term, in PySCF, with all electrons in x2c-TZVPPall and diffuse functions. The polarisability is the electronic part alone, from the dipole in small static fields."}, "checks_against_measurements": ["On 13 measured peak cross sections of main-group molecules (etchants, CO2 and halides of Si, Ga, Ge and Sn), BEB on Hartree–Fock's levels is off by a mean of 1.54 Å² (20.6%), and it misses the limits that were set beforehand (20% in values, 50% in their differences, and 85% of those with the right sign). Its mean signed error is -9.8%, and its largest is 3.71 Å². Its differences between related molecules are 38% off, and 10 of the 11 that are clearly not zero have the right sign. On those 13, BEB on G₀W₀'s levels is off by 22.7%, and misses the limits too. On 7 more (alcohols, oxides of nitrogen and C2H2), which are too few to judge, the two are off by 12.5% and 20.6%, or 16.1% and 19.5% with a rough value for SiMe4.", "The rates, and the cross sections away from the peak, aren't checked.", "On 240 measured photoelectron bands up to 20 eV, of 50 small closed-shell molecules with no metal (matched in order), G₀W₀ is off by a mean of 0.24 eV (1.6%) and at most 1.0 eV, which passes the limit of 3% that was set beforehand. On 58 measured first bands of closed shells, many with heavy atoms, G₀W₀ is off by a mean of 0.15 eV (1.3%) and at most 0.5 eV, which passes the limit of 3% that was set beforehand. Radicals' aren't checked.", "On 16 measured polarisabilities (of hydrides, halides, three metallocenes and OsO4), ωB97M-V is off by a mean of 0.31 Å³ (3.6%), which passes the limit of 6% that was set beforehand, as do its trends. It had no case like this one, so this counts as unchecked."], "vertical_ionisation_energy_eV": {"ωB97M-V": 7.83, "PBE0-D3(BJ)": 7.78, "r²SCAN-D4": 7.78, "B2GP-PLYP-D3(BJ)": 7.76, "CCSD(T)": 7.73}, "Hartree–Fock_orbitals_[binding_eV,kinetic_eV,electrons]": [[8.3, 22.8, 1, "moved to the ionisation energy"], [10.7, 43.4, 1], [11.1, 53.5, 2], [11.6, 43.8, 1], [12.1, 29.6, 1], [13.3, 31.3, 1], [14.0, 32.8, 3], [14.3, 30.5, 1], [15.4, 39.2, 2], [16.5, 36.7, 2], [17.2, 29.7, 2], [22.1, 40.5, 2], [26.7, 53.5, 2], [28.1, 118.9, 10], [35.1, 69.0, 2], [97.5, 89.6, 6], [144.8, 59.7, 2], [305.7, 436.0, 4], [558.0, 794.5, 2]], "BEB_cross_section_Å²": {"8 eV": 0.0235, "10 eV": 0.321, "12 eV": 0.729, "15 eV": 1.81, "20 eV": 4.13, "30 eV": 7.46, "50 eV": 10.5, "70 eV": 11.3, "100 eV": 11.2, "200 eV": 9.21, "500 eV": 5.63, "1000 eV": 3.48}, "its_peak": {"eV": 79, "Å²": 11.4}, "BEB_rate_coefficient_for_Maxwellian_electrons_m³_per_s": {"kT = 2 eV": {"value": 4.4e-16, "with_the_methods'_highest_and_lowest_ionisation_energies": [4.4e-16, 4.6e-16]}, "kT = 3 eV": {"value": 2.8e-15, "with_the_methods'_highest_and_lowest_ionisation_energies": [2.8e-15, 2.9e-15]}, "kT = 5 eV": {"value": 1.6e-14, "with_the_methods'_highest_and_lowest_ionisation_energies": [1.6e-14, 1.6e-14]}, "kT = 10 eV": {"value": 7.8e-14, "with_the_methods'_highest_and_lowest_ionisation_energies": [7.8e-14, 7.8e-14]}}, "on_G₀W₀'s_levels": {"G₀W₀_levels_[binding_eV,kinetic_eV,electrons,make-up]": [[7.9, 27.3, 1, "33% In 5p, 30% In 5s"], [9.8, 53.3, 3, "66% O 2p"], [10.5, 45.6, 1, "47% O 2p, 26% H 1s"], [11.8, 32.8, 1, "35% H 1s, 23% In 5s"], [12.5, 36.5, 1, "35% H 1s, 22% O 2p"], [13.1, 33.2, 2, "46% C 2p, 36% H 1s"], [13.4, 30.4, 2, "50% C 2p, 33% H 1s"], [14.3, 35.9, 2, "48% C 2p, 22% O 2p"], [15.3, 36.6, 2, "42% C 2p, 26% O 2p"], [15.9, 30.1, 2, "52% C 2p, 22% H 1s"], [19.9, 42.5, 2, "31% H 1s, 30% C 2s"], [23.5, 66.6, 1, "33% C 2s, 29% In 4d"], [23.5, 69.1, 1, "31% In 4d, 31% C 2s"], [24.6, 120.0, 8, "99% In 4d"], [24.7, 92.7, 2, "66% In 4d"], [29.6, 69.0, 2, "62% O 2s"], [85.1, 89.9, 6, "100% In 4p", "DFT's"], [128.3, 60.5, 2, "100% In 4s", "DFT's"], [279.8, 435.5, 4, "99% C 1s", "DFT's"], [521.9, 793.9, 2, "100% O 1s", "DFT's"]], "BEB_cross_section_Å²": {"8 eV": 0.00759, "10 eV": 0.299, "12 eV": 0.927, "15 eV": 2.28, "20 eV": 4.94, "30 eV": 8.72, "50 eV": 12.0, "70 eV": 12.8, "100 eV": 12.6, "200 eV": 10.3, "500 eV": 6.27, "1000 eV": 3.87}, "its_peak": {"eV": 77, "Å²": 12.9}, "BEB_rate_coefficient_for_Maxwellian_electrons_m³_per_s": {"kT = 2 eV": 5e-16, "kT = 3 eV": 3.3e-15, "kT = 5 eV": 1.9e-14, "kT = 10 eV": 9.1e-14}, "agreement": "Its first level, at 7.94 eV, is 1% above ωB97M-V's vertical ionisation energy. Its peak is 13% above that on Hartree–Fock's levels, and its rate at kT = 3 eV is 19% above theirs."}, "in_ωB97M-V": {"dipole_moment_D": 1.7, "mean_polarisability_Å³": 11.3}, "atoms_in_ωB97X-D3(BJ)_Å": "In 0.000 0.000 0.000; H -1.156 0.409 -1.258; C 1.420 1.401 2.939; C 2.067 1.588 1.573; O 1.127 1.563 0.527; H 2.159 1.486 3.742; H 0.645 2.156 3.096; H 0.956 0.411 3.011; H 2.845 0.824 1.428; H 2.571 2.563 1.540", "run_times": ["ωB97X-D3(BJ) relaxations of a neutral species, with its vibrations, and its single points in four functionals and with spin–orbit coupling, and its ions at that structure, its Hartree–Fock orbitals and its dipole in small fields, in PySCF (10 atoms): 846 s on 4 vCPUs (AMD EPYC).", "ωB97X-D3(BJ) single points of a neutral and its cation, with the neutral's Hartree–Fock orbitals and G0W0 levels, in PySCF (10 atoms): 37 s on 4 vCPUs (AMD EPYC)."]}